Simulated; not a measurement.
{"formula": "Tl2CuSbS4", "space_group": "I-4", "property": "band gap", "method": {"name": "HSE06, without phonons or spin–orbit coupling, but for the values that name the coupling", "program": "dft", "known_error": "In our tests on 80 compounds of Cu or Ag, HSE06 missed the measured gap by 0.35 eV on average, and was usually too narrow."}, "notes": ["The change that spin–orbit coupling makes to the gap is from HSE06 made self-consistent with it.", "Coordinates of k are in the reciprocal axes of the conventional cell."], "structure": {"cell": {"a": 7.181, "c": 7.89}, "sites": [["Tl", "2a", 0, 0, 0], ["Tl", "2c", 0, 0.5, 0.25], ["Cu", "2b", 0, 0, 0.5], ["Sb", "2d", 0, 0.5, 0.75], ["S", "8g", 0.1518, 0.2586, 0.595]], "relaxed_in": "r²SCAN+rVV10", "starting_structure": "a calculated one from the Alexandria database"}, "values": {"band_gap_eV": 1.57, "gap_type": "indirect", "valence_top_at": "zone-boundary point k = (0, 0, 1)", "conduction_bottom_at": "zone-boundary point k = (0.5, 0.5, 0.5)", "least_direct_gap_eV": 1.64, "least_direct_gap_at": "zone-boundary point k = (0.5, 0.5, 0.5)", "band_gap_with_spin_orbit_eV": 1.52, "least_direct_gap_with_spin_orbit_eV": 1.59}, "ground_state": {"method": "r²SCAN+rVV10", "program": "dft", "energy_above_hull_meV_per_atom": 47, "band_gap_eV": 0.9, "band_gap_with_spin_orbit_eV": 0.85, "magnetic_order": "none"}, "run_times": {"this_property": ["HSE06 single point with band energies, 2 runs (8 atoms): 13 s (3×3×3 k-mesh, bands at 2 k-points) and 17 s (108 k-points, bands at 5 k-points) on 16 vCPUs.", "HSE06+SOC single point with band energies (8 atoms, 3×3×3 k-mesh, bands at 2 k-points): 73 s on 16 vCPUs (Intel Xeon).", "Together these used 27 vCPU-minutes."]}}